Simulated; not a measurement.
{"formula": "YMnCuGe2", "space_group": "I-4m2", "property": "plasma frequency and Fermi velocity", "method": {"name": "r²SCAN", "program": "The DFT code and BoltzTraP2 26.3.1", "known_error": "In our tests on 28 metals, its plasma frequencies missed the measured ones by 13% in the median and were mostly too high, most of all in the magnets Fe and FeSn, at 1.7 and 2.6 times the measured."}, "notes": ["BoltzTraP2 interpolated the bands from 525 irreducible k-points. The sums over the Fermi surface are at 300 K, without spin–orbit coupling. The plasma frequency is Drude's, unscreened. All electrons are taken to have one mean free path λ, which isn't calculated. Correlations that make electrons heavier are left out.", "These are the figures of the magnetic order that is given, and can change much with that order.", "The remaining notes are on the crystal's structure and ground state.", "r²SCAN can give a metal moments that are too large, or that the real one lacks, and can choose the wrong order."], "values": {"plasma_frequency_eV": 3.76, "rms_fermi_velocity_1e5_m_per_s": 4.69, "resistivity_times_mean_free_path_1e-16_ohm_m2": 19.1, "lowest_plasma_frequency_eV": 3.65, "highest_plasma_frequency_eV": 3.97, "resistivity_times_mean_free_path_along_best_axis_1e-16_ohm_m2": 15.0, "resistivity_times_mean_free_path_along_worst_axis_1e-16_ohm_m2": 22.1, "spin_polarisation_of_current_percent": 50}, "structure": {"cell": {"a": 4.053, "c": 10.621}, "sites": [["Y", "2a", 0, 0, 0], ["Mn", "2c", 0, 0.5, 0.25], ["Cu", "2d", 0, 0.5, 0.75], ["Ge", "4e", 0, 0, 0.3829]], "relaxed_in": "r²SCAN", "starting_structure": "a calculated one from the Alexandria database"}, "ground_state": {"method": "r²SCAN", "program": "dft", "energy_above_hull_meV_per_atom": 16, "magnetic_order": "ferromagnetic"}, "notes_on_the_results": {"notes": ["The plasma frequency is 3.65 eV in the ab plane and 3.97 along c, with a root mean square of 3.76.", "The resistivity times λ is 22.1 × 10⁻¹⁶ Ω m² in the ab plane and 15.0 along c, with a harmonic mean of 19.1.", "The mean plasma frequency is 3.26 eV for the majority spin and 1.87 eV for the minority spin, which add in squares. In these sums the two spins have 0.14 and 0.29 states per eV and atom, with root-mean-square velocities of 7.20 and 2.83 × 10⁵ m/s. With one relaxation time, the current's spin polarisation is 50%, in favour of the majority spin."]}, "run_times": {"this_property": ["r²SCAN single point with band energies (5 atoms, 972 k-points, bands at 89 k-points, spin-polarised): 29 s on 4 vCPUs (AMD EPYC).", "r²SCAN single point with band energies, 4 runs (5 atoms, 972 k-points, spin-polarised): from 13 s (bands at 210 k-points) to 18 s (bands at 525 k-points) on 16 vCPUs (AMD EPYC), summing to 66 s.", "BoltzTraP2, band interpolation and Boltzmann transport, 3 runs (5 atoms, 6 bands): from 14 s (89 irreducible k-points) to 15 s (210 irreducible k-points) on 4 vCPUs (AMD EPYC), summing to 43 s.", "Together these used 22 vCPU-minutes."]}}